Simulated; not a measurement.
{"formula": "Ba4LaSn3O12", "space_group": "Im-3m", "property": "magnetic moments under pressure", "method": {"name": "r²SCAN, from cells of slightly less and more volume with the shape and atoms relaxed, at 0 K", "program": "dft", "known_error": "In our tests of r²SCAN on three strongly magnetic metals, the net moment's fall with pressure was within 12% of the measured one in two of them, but three times too small in YFe₂, and in 29 crystals whose d ln m/d ln V was 1 or more, another meta-GGA found no magnetic order in half, and typically differed by a factor of two in the rest."}, "notes": ["The values leave out spin–orbit coupling.", "The remaining notes are on the crystal's structure and ground state.", "Without a U, r²SCAN can turn an insulating oxide or halide with moments into a metal.", "r²SCAN can give a metal moments that are too large, or that the real one lacks, and can choose the wrong order."], "caution": "The crystal's structure or ground state is in some doubt; see the notes after the results.", "values": {"log_moment_slope_with_log_volume": 0.33, "hydrostatic_bulk_modulus_GPa": 133}, "structure": {"cell": {"a": 8.538}, "sites": [["Ba", "8c", 0.25, 0.25, 0.25], ["La", "2a", 0, 0, 0], ["Sn", "6b", 0, 0.5, 0.5], ["O", "12d", 0.25, 0, 0.5], ["O", "12e", 0.2692, 0, 0]], "relaxed_in": "r²SCAN", "starting_structure": "a calculated one from the Alexandria database"}, "ground_state": {"method": "r²SCAN", "program": "dft", "energy_above_hull_meV_per_atom": 74, "magnetic_order": "ferromagnetic", "kind_of_order_is_decided_in_this_method": false}, "notes_on_the_results": {"notes": ["With 2% less and more volume (steps of 0.02 in ln V), and the shape and atoms relaxed, in the same magnetic order, the pressure changes by +2.77 and −2.55 GPa, which is a bulk modulus of 133 GPa.", "The integral of the spin density's size, which is 0.06 μB per atom, changes by −0.73% when squeezed and by +0.61% when stretched, so d ln m/d ln V is 0.33. The net moment doesn't change.", "The remaining notes are on the crystal's structure and ground state.", "The magnetic order is undecided, since a rougher run with opposed spins, which are slight within the atomic spheres, ended near or below parallel spins and wasn't followed up.", "The ground state's Fermi level lies about 0.1 eV below a gap of about 3.7 eV, with 1 hole between them for every 20 atoms. A functional without exact exchange, or a high symmetry, can spread out a carrier that the real crystal traps."]}, "run_times": {"this_property": ["r²SCAN relaxation in a fixed cell, 3 runs (20 atoms, 7×7×7 k-mesh, spin-polarised): from 16 s (2 steps) to 20 s (3 steps) on 16 vCPUs (AMD EPYC), summing to 56 s."]}}